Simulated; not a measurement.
{"formula": "HfO2", "space_group": "P4_2/mnm", "property": "point defect", "of": {"defect": "F on O's site"}, "method": {"name": "r²SCAN supercell at one k-point, searched from several starting structures in PBEsol, relaxed in VASP, given its energies by single points in our DFT code, corrected for its size, and set against HSE06's band edges", "program": "VASP 6.6.1 for the supercells' structures, with our DFT code for their energies, our DFT code for the band edges and the permittivity, and pydefect 0.10.1 for the correction", "known_error": "Twenty donors' levels were 0.15 eV from measured ones on average, but the seven deeper than 0.1 eV were 0.4 off and the worst 1.4; formation energies were 0.5 eV off for Schottky and Frenkel pairs, nearly all in halides, and a like calculation of neutral oxygen vacancies was 0.8 eV off. All those tests but the oxygen vacancies' had VASP's energies for the supercells, and not our DFT code's. The cells weren't relaxed again in our DFT code, which would usually change the energies only slightly. A capture's relaxation and emission peak are more sensitive to that."}, "notes": ["Charges from +1 to −1 were calculated, in a supercell of 72 atoms whose images lie 9.7 Å apart. There, at one mean-value k-point, away from Γ, VASP relaxed ten defect structures with PBEsol, and then, with r²SCAN, the best at each charge that the defect held. A relaxation stops, often at its first step in the second functional, once it is predicted to gain under 4 meV more in the first or 8 meV in the second, and that gain is counted. One that runs out of steps may have up to 50 meV left. The size correction (after Kumagai and Oba) uses a static permittivity of 25 to 29 by axis.", "The remaining notes are on the crystal's structure and ground state.", "The gap in r²SCAN is typically 20 to 30% too narrow, by our tests."], "caution": "Some of these results are doubtful; see the notes after them.", "values": {"host_band_gap_eV": 5.63, "stable_charges": [1, 0, -1], "transition_levels": [{"charges": "+1/0", "above_valence_band_eV": 5.15, "below_conduction_band_eV": 0.49, "kind": "electron localised at the defect"}, {"charges": "0/-1", "above_valence_band_eV": null, "below_conduction_band_eV": null}], "formation_energy_with_fermi_level_at_valence_band_top_eV": {"+1": -4.02, "0": 1.13, "-1": 6.49}, "formation_energy_with_fermi_level_in_mid_gap_eV": -1.2, "growth_for_these_energies": {"favours_the_defect": "most", "chemical_potentials_from_elements_at_0_K_eV": {"F": -5.07, "O": -5.6}, "in_equilibrium_with": ["solid HfF₄ from the Materials Project", "solid Hf₃O (structure by analogy)"]}, "unpaired_electrons": {"+1": 0, "0": 1, "-1": 0}, "capture_of_a_carrier": {"charge_before": 0, "captures": "hole", "zero_phonon_line_eV": 5.15, "relaxation_energy_eV": 0.85, "mean_phonon_energy_meV": 77, "huang_rhys_factor": 11.0, "classical_barrier_to_nonradiative_capture_eV": 5.43, "emission_peak_if_radiative_eV": 4.3, "emission_width_at_300_K_eV": 0.63}}, "structure": {"cell": {"a": 4.838, "c": 3.22}, "sites": [["Hf", "2a", 0, 0, 0], ["O", "4f", 0.3051, 0.3051, 0]], "relaxed_in": "r²SCAN", "starting_structure": "a calculated one from the Materials Project"}, "ground_state": {"method": "r²SCAN", "program": "our DFT code", "energy_above_hull_meV_per_atom": 41, "magnetic_order": "none"}, "notes_on_the_results": {"notes": ["Aligned by the mean electrostatic potential, HSE06's valence-band top lies 0.69 eV below r²SCAN's, and its conduction-band bottom 0.47 eV above r²SCAN's, whose gap is 4.47 eV with the supercell's settings. These values leave out spin–orbit coupling, which hardly changes the ground state's gap. Unless it is said below, a deep level stays put while those edges move, so its depth changes by that edge's shift.", "The formation energies and levels are from single points in our DFT code with r²SCAN, at the same k-point, on the structures that VASP relaxed: the perfect cell's and the defect's at charges of +1 and −1, and also as the trapped electron distorts it. The elements' energies are our DFT code's too, as the chemical potentials are. The structures, the spins, the orbitals that decide which states count and the relaxation that follows a capture are VASP's. So are r²SCAN's own gap and band edges above, and the energy by which the perfect crystal traps a carrier, which therefore compares only roughly with the energies here.", "At the level (+1/0) the electron is localised on a pair of Hf that were 3.16 Å apart. Its energy is taken from the orbital that it fills, in the distorted cell with that orbital empty, since r²SCAN would spread it out, and moves with the conduction-band bottom from r²SCAN to HSE06. The level (0/−1) isn't settled, since if the localised electron comes out too deep, it comes out too near the conduction band. The crossing (+1/−1) doesn't depend on that, and lies 5.26 eV above the valence-band top.", "At a charge of +1, it has 3 Hf at 2.23 Å and 1 O at 2.65 Å, where O had 3 Hf at 2.09 Å and 1 O at 2.67 Å. At a charge of −1, it has 3 Hf at 2.17 to 2.23 Å, where O had 3 Hf at 2.09 Å, and lies 0.5 Å off the site. At a charge of 0 the defect has the localised electron. It is shared by two Hf, which close from 3.16 to 3.04 Å and hold 48% and 28% of its orbital.", "At a charge of 0 the defect can capture a hole from the valence-band top, which frees 5.15 eV. The atoms then move, by 1.6 amu^½ Å in mass-weighted distance, and give 0.85 eV to phonons, so the emission peaks at 4.30 eV. Of that relaxation, 0.34 eV is the correction for the cell's size, mostly for the ions' polarisation beyond it. The motion and its forces are only those within the cell. By the forces that set off that motion, the phonons' mean energy is 77 meV, and so the Huang–Rhys factor is 11. That makes the band 0.60 eV wide at half its height in the cold, and 0.63 eV at 300 K. The two states' parabolas cross 5.4 eV up, which is the classical barrier to capture without light. Any error in HSE06's gap passes into these energies. Stiff modes rule the phonons' mean energy, so the Huang–Rhys factor is a lower bound. The hole is taken from its band's edge, though by this method it first traps itself in this crystal, by 0.31 eV, which would lower the zero-phonon line by as much. In our tests in GaN, this method's emission peaks were 0.15 to 0.9 eV too low.", "By this method an electron also traps itself in the perfect crystal, by 0.15 eV, so no more than the rest of its depth binds it to the defect.", "These numbers aren't settled, and are only for information. Counted from the valence-band top, the runs put the level (0/−1) at 5.37 eV.", "F₂ and O₂ are taken as no richer than at 1000 K and 1 bar, and all else is at 0 K. With the Fermi level less than 4.02 eV above the valence-band top its energy is below zero, so it would form until it had pushed the Fermi level back.", "The charge 0 is stable by only 0.11 eV, which is within this method's error, so it may not be stable at all. Only the nearest neighbours are listed, so longer bonds may be left out. HSE06 often makes so wide a gap too narrow, by a few tenths of an eV or, in the widest, by over 2 eV, so levels may lie further from one edge or both than is given, and one just inside the true gap may be missed. The edges' error also passes into the formation energies of charged states, and of those with a shallow or localised carrier.", "The remaining notes are on the crystal's structure and ground state.", "The crystal lies 41 meV per atom above another structure of this formula, a measured one (COD 1528988) in space group P2_1/c."]}, "run_times": {"this_property": ["Our DFT code, r²SCAN single point (6 atoms, 175 k-points): 6 s on 4 vCPUs (Intel Xeon).", "Our DFT code, HSE06 single point with band energies (6 atoms, 64 k-points, bands at 1 k-point): 12 s on 16 vCPUs (Intel Xeon).", "Our DFT code, r²SCAN single point with band energies (6 atoms, 250 k-points, bands at 4 k-points): 4 s on 4 vCPUs (Intel Xeon).", "Our DFT code, r²SCAN DFPT Γ-point phonons, permittivity and Born charges with their ground state (6 atoms, 175 k-points, further k-points of its own for the field's response): 26 s on 4 vCPUs (Intel Xeon).", "pydefect, finite-size charge corrections, 13 runs: 2 to 3 s each on 4 vCPUs, summing to 28 s.", "Our DFT code, r²SCAN single point, 4 runs (72 atoms, 1 k-point): from 22 s (charged cell) to 50 s on 4 vCPUs (Intel Xeon), summing to 2.0 min.", "Our DFT code, r²SCAN single point with band energies (6 atoms, 250 k-points, bands at 22 k-points): 21 s on 4 vCPUs (Intel Xeon).", "Its runs, timed or not, include those on the perfect crystal, and any on an element, but not those behind its hull of competing phases."]}}